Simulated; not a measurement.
{"material": "ZrGa₂ on AlN(0001)", "family": "contacts to nitride semiconductors", "design": {"semiconductor": "AlN", "face": "(0001)", "contact": "ZrGa2"}, "name": "ZrGa₂ on AlN(0001)", "semiconductor": "AlN", "semiconductor_face": "(0001)", "contact": "ZrGa2", "contact_structure": "relaxed from COD 1522709", "contact_space_group": "Cmmm", "spin": "none, so any magnetic order is left out", "terminating_element": null, "segregated_element": null, "method": "Periodic cells of alternating semiconductor and contact, each with two interfaces and its own orientation of the contact, which takes the strain. The learned potential PET-MAD chose each cell's endings and arrangement. Our DFT code then relaxed all but the semiconductor's middle in r²SCAN (PAW, 480 eV). A barrier joins r²SCAN's Fermi level to the bulk's HSE06 band edges through the electrostatic potential in that middle, with spin–orbit coupling in the valence edge. It is the named face's, and the interface energy is the mean of that face's and the opposite one's. The interface energy is against the bulk semiconductor and the strained contact, whose strain energy is the learned potential's, at the chemical potentials given, which are in the middle of any range that is left free, and against the pure element for any added atoms. That with no reservoir has each cell at the potentials that favour it least, of those that the two crystals allow. A relaxation has settled once its forces are under 0.12 eV/Å and the next step promises under 0.03 eV, or once they are under 0.35 eV/Å and two steps have gained under 0.03 eV.", "check_against_measurements": {"summary": "This method failed its comparison with measurements on such contacts. Against published electron barriers of 13 contacts on GaN and AlN, it was 1.16 eV off (root mean square), though studies of n-type and p-type layers differ by more than that among themselves. Within one study, the difference between two contacts was 1.00 eV off, which is worse than the 0.42 eV of predicting none. AlGaN₂, BN, most compounds and interface energies are unchecked. That comparison came before the search was made to favour stoichiometric faces, and a rerun of most of its cases was still worse than predicting none. The calculated gaps of GaN and AlN are 3.15 and 5.61 eV, against a measured 3.43 (Liu et al., MRS Proceedings) and 6.02 (Physical Review B 82, 075208, 2010). So these values are this method's, and aren't known to be a real contact's.", "properties": {}}, "notes": ["on this polar face the barrier is rough, as the potential's slope in the semiconductor's middle is followed in a straight line to the face", "every interface is clean and at 0 K; the search lets the outer 3 to 4 Å of each crystal mix, which for a reactive metal can take up most or all of the contact, as that may be only 11 Å thick", "the search is short and can miss the lowest arrangement, and the barriers have no image lowering or band bending", "the k-mesh is shifted to leave out the zone's centre, so states at a band's very edge aren't sampled; a negative barrier means that the Fermi level lies in the band, and its size is rough", "VASP supplied the band edges' small steps from the k-mesh to the true extrema, and the spin–orbit shift", "in choosing the cells, any more or less N than a stoichiometric face has was priced at whichever end of the semiconductor's range of chemical potentials favours it least", "the search could add or remove outer atoms, so the element that meets the contact needn't be the one that usually ends this face"], "electron_barrier_eV": 2.3, "hole_barrier_eV": 3.31, "hse06_band_gap_eV": 5.61, "interface_energy_J_per_m2": 2.02, "interface_energy_with_no_reservoir_J_per_m2": 2.33, "values_are": "means over the cells", "cells_without_a_result": 0, "barrier_standard_error_eV": 0.19, "barrier_standard_error_is": "from the 0.27 eV by which such a contact's cells usually scatter", "chemical_potentials_against_the_elements_eV": {"Al": -1.63, "N": -1.63, "Zr": -0.93, "Ga": -0.46}, "cells": [{"contact_face": "(110)", "contact_strains_percent": [5.3, -0.4], "area_angstrom2": 58.5, "formula": "Al63Ga26N63Zr16", "electron_barrier_eV": 2.36, "hole_barrier_eV": 3.24, "interface_energy_J_per_m2": 2.19, "rough_electron_barrier_at_the_opposite_face_eV": 1.96, "k_mesh": [4, 4, 1], "largest_force_eV_per_angstrom": 0.058, "relaxation_settled": true, "thickest_mixed_layer_angstrom": 0.0, "contact_atoms": 42, "contact_atoms_over_3.6_angstrom_from_the_semiconductors": 29, "structure_from_the_learned_potential": {"lattice_angstrom": [[-1.553, 8.069, 0.0], [-6.212, -5.38, 0.0], [-0.772, -3.458, 36.283]], "species": ["Ga", "Ga", "Zr", "Zr", "Ga", "Ga", "Ga", "Ga", "Ga", "Zr", "Zr", "Ga", "Zr", "Zr", "N", "N", "N", "N", "N", "N", "N", "Al", "Al", "Al", "Al", "Al", "Al", "Al", "N", "N", "N", "N", "N", "N", "N", "Al", "Al", "Al", "Al", "Al", "Al", "Al", "N", "N", "N", "N", "N", "N", "N", "Al", "Al", "Al", "Al", "Al", "Al", "Al", "N", "N", "N", "N", "N", "N", "N", "Al", "Al", "Al", "Al", "Al", "Al", "Al", "N", "N", "N", "N", "N", "N", "N", "Al", "Al", "Al", "Al", "Al", "Al", "Al", "N", "N", "N", "N", "N", "N", "N", "Al", "Al", "Al", "Al", "Al", "Al", "Al", "N", "N", "N", "N", "N", "N", "N", "Al", "Al", "Al", "Al", "Al", "Al", "Al", "N", "N", "N", "N", "N", "N", "N", "Al", "Al", "Al", "Al", "Al", "Al", "Al", "N", "N", "N", "N", "N", "N", "N", "Al", "Al", "Al", "Al", "Al", "Al", "Al", "Ga", "Ga", "Ga", "Zr", "Zr", "Ga", "Zr", "Zr", "Ga", "Ga", "Ga", "Ga", "Ga", "Ga", "Zr", "Zr", "Ga", "Ga", "Zr", "Zr", "Ga", "Ga", "Ga", "Ga", "Ga", "Ga", "Zr", "Zr"], "cartesian_positions_angstrom": [[-5.61, 0.016, -15.635], [-2.47, 2.72, -15.344], [-5.815, -2.829, -14.961], [-2.869, -0.041, -14.796], [-7.602, 2.385, -14.432], [-1.175, 4.581, -13.891], [-4.646, 5.263, -13.731], [-5.283, 1.164, -13.228], [-1.127, 1.326, -12.928], [-3.157, 3.206, -12.363], [-6.241, 3.536, -12.173], [-3.198, -0.09, -12.117], [-2.024, 6.367, -12.134], [-6.071, -1.69, -11.874], [-4.637, 2.77, -10.432], [-7.721, 2.597, -10.38], [-4.73, -2.73, -10.355], [-1.567, 2.754, -10.343], [-3.065, 5.423, -10.323], [-6.223, -0.103, -10.255], [-3.117, 0.003, -10.165], [-4.647, 4.549, -9.728], [-6.144, 1.724, -9.726], [-3.112, 1.832, -9.687], [-6.28, -3.665, -9.684], [-1.547, -0.885, -9.613], [-1.593, 4.493, -9.585], [-4.643, -0.92, -9.579], [-4.662, 4.499, -7.831], [-6.188, 1.788, -7.83], [-6.228, -3.608, -7.811], [-3.11, 1.808, -7.809], [-1.543, -0.892, -7.762], [-4.656, -0.913, -7.741], [-1.565, 4.484, -7.732], [-4.658, 2.704, -7.187], [-4.667, -2.711, -7.167], [-7.744, 2.677, -7.167], [-1.557, 2.683, -7.157], [-6.212, 0.005, -7.155], [-3.103, 0.013, -7.157], [-3.121, 5.381, -7.146], [-4.663, -2.7, -5.287], [-6.211, 0.005, -5.278], [-3.105, 0.006, -5.281], [-4.659, 2.694, -5.299], [0.009, -0.004, -5.288], [-1.552, 2.684, -5.28], [-3.115, 5.379, -5.273], [-6.213, -3.592, -4.667], [-1.554, 4.483, -4.671], [-4.659, -0.9, -4.674], [-6.206, 1.794, -4.667], [-1.552, -0.894, -4.67], [-3.109, 1.796, -4.669], [-4.663, 4.481, -4.665], [-6.212, -3.586, -2.781], [-1.553, 4.483, -2.781], [-4.659, -0.897, -2.781], [-6.212, 1.793, -2.781], [-1.553, -0.897, -2.781], [-3.106, 1.793, -2.781], [-4.659, 4.483, -2.781], [-4.659, -2.69, -2.193], [-6.212, 0.0, -2.193], [-3.106, 0.0, -2.193], [-4.659, 2.69, -2.193], [0.0, 0.0, -2.193], [-1.553, 2.69, -2.193], [-3.106, 5.38, -2.193], [-4.659, -2.69, -0.294], [-6.212, 0.0, -0.294], [-3.106, 0.0, -0.294], [-4.659, 2.69, -0.294], [0.0, 0.0, -0.294], [-1.553, 2.69, -0.294], [-3.106, 5.38, -0.294], [-6.212, -3.586, 0.294], [-1.553, 4.483, 0.294], [-4.659, -0.897, 0.294], [-6.212, 1.793, 0.294], [-1.553, -0.897, 0.294], [-3.106, 1.793, 0.294], [-4.659, 4.483, 0.294], [-6.212, -3.586, 2.193], [-1.553, 4.483, 2.193], [-4.659, -0.897, 2.193], [-6.212, 1.793, 2.193], [-1.553, -0.897, 2.193], [-3.106, 1.793, 2.193], [-4.659, 4.483, 2.193], [-4.659, -2.69, 2.781], [-6.212, 0.0, 2.781], [-3.106, 0.0, 2.781], [-4.659, 2.69, 2.781], [0.0, 0.0, 2.781], [-1.553, 2.69, 2.781], [-3.106, 5.38, 2.781], [-4.66, -2.693, 4.69], [-6.209, 0.004, 4.699], [-3.107, -0.003, 4.695], [-4.662, 2.696, 4.686], [0.003, 0.003, 4.69], [-1.548, 2.687, 4.694], [-3.112, 5.377, 4.694], [-6.205, -3.588, 5.269], [-1.555, 4.483, 5.25], [-4.659, -0.906, 5.26], [-6.21, 1.803, 5.264], [-1.546, -0.896, 5.253], [-3.113, 1.798, 5.247], [-4.667, 4.482, 5.271], [-3.12, 1.801, 7.15], [-1.557, 4.484, 7.164], [-1.536, -0.897, 7.166], [-6.207, 1.812, 7.187], [-4.659, -0.916, 7.186], [-6.199, -3.587, 7.201], [-4.674, 4.483, 7.202], [-3.096, 0.007, 7.69], [-6.212, 0.011, 7.692], [-1.563, 2.682, 7.704], [-3.114, 5.379, 7.716], [-6.211, -5.376, 7.761], [-4.651, 2.693, 7.772], [-4.659, -2.695, 7.79], [-3.084, -0.0, 9.569], [-1.578, 2.684, 9.606], [-6.221, 0.022, 9.603], [-3.11, 5.359, 9.642], [-7.77, 2.687, 9.727], [-4.646, 2.689, 9.733], [-4.657, -2.69, 9.82], [-1.538, 4.486, 10.112], [-4.649, -0.824, 10.189], [-1.59, -0.928, 10.222], [-6.207, 1.78, 10.256], [-3.083, 1.747, 10.301], [-6.272, -3.582, 10.326], [-4.618, 4.471, 10.364], [-1.201, 3.12, 12.38], [-4.384, 0.485, 12.425], [-3.323, 5.651, 12.69], [-4.634, -2.421, 12.742], [-1.372, 0.384, 12.926], [-6.31, 2.778, 13.116], [-3.564, 2.84, 13.869], [-6.828, 0.083, 13.877], [-3.61, -0.387, 14.614], [-0.533, 2.437, 14.709], [-5.25, 4.682, 15.146], [-2.092, 7.377, 15.238], [-2.128, 4.225, 15.908], [-5.225, 1.487, 15.833], [-2.25, 1.167, 16.578], [-5.288, -1.491, 16.606], [-5.645, -4.278, 17.156], [-2.48, -1.647, 17.079], [-1.236, 6.371, 17.673], [-4.394, 3.643, 17.626], [-4.491, 0.624, 18.311], [-1.341, 3.362, 18.344], [-1.43, 0.141, 18.982], [-4.373, -2.458, 19.01], [-2.968, 5.129, 19.578], [-5.96, 2.395, 19.725], [-3.119, 2.108, 20.244], [-5.978, -0.604, 20.446]]}, "structure_relaxed_in_r2scan": {"lattice_angstrom": [[-1.553, 8.069, 0.0], [-6.212, -5.38, 0.0], [-0.839, -3.365, 36.288]], "species": ["Ga", "Ga", "Zr", "Zr", "Ga", "Ga", "Ga", "Ga", "Ga", "Zr", "Zr", "Ga", "Zr", "Zr", "N", "N", "N", "N", "N", "N", "N", "Al", "Al", "Al", "Al", "Al", "Al", "Al", "N", "N", "N", "N", "N", "N", "N", "Al", "Al", "Al", "Al", "Al", "Al", "Al", "N", "N", "N", "N", "N", "N", "N", "Al", "Al", "Al", "Al", "Al", "Al", "Al", "N", "N", "N", "N", "N", "N", "N", "Al", "Al", "Al", "Al", "Al", "Al", "Al", "N", "N", "N", "N", "N", "N", "N", "Al", "Al", "Al", "Al", "Al", "Al", "Al", "N", "N", "N", "N", "N", "N", "N", "Al", "Al", "Al", "Al", "Al", "Al", "Al", "N", "N", "N", "N", "N", "N", "N", "Al", "Al", "Al", "Al", "Al", "Al", "Al", "N", "N", "N", "N", "N", "N", "N", "Al", "Al", "Al", "Al", "Al", "Al", "Al", "N", "N", "N", "N", "N", "N", "N", "Al", "Al", "Al", "Al", "Al", "Al", "Al", "Ga", "Ga", "Ga", "Zr", "Zr", "Ga", "Zr", "Zr", "Ga", "Ga", "Ga", "Ga", "Ga", "Ga", "Zr", "Zr", "Ga", "Ga", "Zr", "Zr", "Ga", "Ga", "Ga", "Ga", "Ga", "Ga", "Zr", "Zr"], "cartesian_positions_angstrom": [[-5.594, -0.026, -15.559], [-2.503, 2.725, -15.325], [-5.822, -2.869, -15.026], [-2.857, -0.023, -14.735], [-7.585, 2.376, -14.413], [-1.199, 4.511, -13.886], [-4.659, 5.246, -13.757], [-5.214, 1.24, -13.261], [-1.098, 1.415, -12.944], [-3.144, 3.258, -12.237], [-6.238, 3.546, -12.138], [-3.106, -0.037, -12.068], [-1.932, 6.364, -12.128], [-5.753, -1.544, -12.05], [-4.639, 2.77, -10.349], [-7.714, 2.612, -10.312], [-4.718, -2.704, -10.323], [-1.622, 2.737, -10.257], [-3.055, 5.404, -10.301], [-6.208, -0.088, -10.253], [-3.111, 0.004, -10.103], [-4.647, 4.554, -9.718], [-6.143, 1.736, -9.722], [-3.13, 1.82, -9.637], [-6.295, -3.624, -9.728], [-1.535, -0.888, -9.622], [-1.562, 4.477, -9.612], [-4.648, -0.917, -9.57], [-4.663, 4.501, -7.797], [-6.187, 1.786, -7.799], [-6.227, -3.601, -7.803], [-3.118, 1.803, -7.744], [-1.544, -0.897, -7.741], [-4.66, -0.911, -7.711], [-1.558, 4.489, -7.722], [-4.662, 2.707, -7.181], [-4.674, -2.712, -7.177], [-7.745, 2.683, -7.19], [-1.553, 2.687, -7.173], [-6.214, 0.007, -7.159], [-3.101, 0.006, -7.158], [-3.115, 5.38, -7.158], [-4.665, -2.698, -5.277], [-6.213, 0.004, -5.265], [-3.104, 0.002, -5.264], [-4.661, 2.697, -5.278], [0.008, -0.002, -5.284], [-1.55, 2.687, -5.273], [-3.113, 5.378, -5.264], [-6.214, -3.592, -4.678], [-1.555, 4.482, -4.68], [-4.66, -0.899, -4.683], [-6.209, 1.796, -4.677], [-1.548, -0.895, -4.681], [-3.107, 1.797, -4.681], [-4.664, 4.484, -4.675], [-6.212, -3.586, -2.781], [-1.553, 4.483, -2.781], [-4.659, -0.897, -2.781], [-6.212, 1.793, -2.781], [-1.553, -0.897, -2.781], [-3.106, 1.793, -2.781], [-4.659, 4.483, -2.781], [-4.659, -2.69, -2.193], [-6.212, 0.0, -2.193], [-3.106, 0.0, -2.193], [-4.659, 2.69, -2.193], [0.0, 0.0, -2.193], [-1.553, 2.69, -2.193], [-3.106, 5.38, -2.193], [-4.659, -2.69, -0.294], [-6.212, 0.0, -0.294], [-3.106, 0.0, -0.294], [-4.659, 2.69, -0.294], [0.0, 0.0, -0.294], [-1.553, 2.69, -0.294], [-3.106, 5.38, -0.294], [-6.212, -3.586, 0.294], [-1.553, 4.483, 0.294], [-4.659, -0.897, 0.294], [-6.212, 1.793, 0.294], [-1.553, -0.897, 0.294], [-3.106, 1.793, 0.294], [-4.659, 4.483, 0.294], [-6.212, -3.586, 2.193], [-1.553, 4.483, 2.193], [-4.659, -0.897, 2.193], [-6.212, 1.793, 2.193], [-1.553, -0.897, 2.193], [-3.106, 1.793, 2.193], [-4.659, 4.483, 2.193], [-4.659, -2.69, 2.781], [-6.212, 0.0, 2.781], [-3.106, 0.0, 2.781], [-4.659, 2.69, 2.781], [0.0, 0.0, 2.781], [-1.553, 2.69, 2.781], [-3.106, 5.38, 2.781], [-4.657, -2.694, 4.679], [-6.209, 0.003, 4.684], [-3.106, -0.004, 4.683], [-4.661, 2.697, 4.675], [0.004, 0.001, 4.678], [-1.548, 2.686, 4.681], [-3.112, 5.374, 4.679], [-6.203, -3.589, 5.279], [-1.555, 4.484, 5.262], [-4.66, -0.908, 5.272], [-6.207, 1.801, 5.276], [-1.544, -0.9, 5.263], [-3.113, 1.798, 5.257], [-4.664, 4.482, 5.288], [-3.118, 1.799, 7.143], [-1.558, 4.486, 7.154], [-1.534, -0.905, 7.154], [-6.199, 1.808, 7.177], [-4.663, -0.915, 7.177], [-6.199, -3.591, 7.188], [-4.67, 4.482, 7.204], [-3.091, 0.002, 7.706], [-6.216, 0.01, 7.729], [-1.562, 2.684, 7.723], [-3.108, 5.377, 7.763], [-6.206, -5.385, 7.784], [-4.648, 2.687, 7.81], [-4.661, -2.695, 7.822], [-3.074, -0.008, 9.559], [-1.574, 2.681, 9.592], [-6.226, 0.021, 9.613], [-3.1, 5.358, 9.668], [-7.75, 2.675, 9.701], [-4.638, 2.683, 9.743], [-4.663, -2.682, 9.815], [-1.528, 4.474, 10.184], [-4.641, -0.806, 10.21], [-1.578, -0.916, 10.282], [-6.203, 1.774, 10.326], [-3.065, 1.735, 10.332], [-6.282, -3.6, 10.335], [-4.622, 4.467, 10.378], [-1.252, 3.17, 12.383], [-4.45, 0.493, 12.404], [-3.362, 5.701, 12.776], [-4.684, -2.394, 12.778], [-1.463, 0.442, 12.954], [-6.364, 2.83, 13.094], [-3.607, 2.855, 13.888], [-6.886, 0.159, 13.841], [-3.728, -0.329, 14.628], [-0.582, 2.508, 14.692], [-5.282, 4.714, 15.18], [-2.157, 7.402, 15.255], [-2.174, 4.291, 15.888], [-5.273, 1.551, 15.859], [-2.288, 1.244, 16.548], [-5.352, -1.458, 16.613], [-5.657, -4.256, 17.135], [-2.542, -1.58, 17.075], [-1.29, 6.399, 17.663], [-4.413, 3.689, 17.635], [-4.513, 0.648, 18.317], [-1.406, 3.404, 18.334], [-1.464, 0.226, 18.947], [-4.438, -2.425, 19.02], [-3.012, 5.172, 19.583], [-6.008, 2.499, 19.715], [-3.162, 2.175, 20.262], [-6.067, -0.535, 20.397]]}}, {"contact_face": "(010)", "contact_strains_percent": [-1.8, -6.8], "area_angstrom2": 75.2, "formula": "Al81Ga45N81Zr25", "electron_barrier_eV": 2.24, "hole_barrier_eV": 3.37, "interface_energy_J_per_m2": 1.85, "rough_electron_barrier_at_the_opposite_face_eV": 2.65, "k_mesh": [6, 2, 1], "largest_force_eV_per_angstrom": 0.116, "relaxation_settled": true, "thickest_mixed_layer_angstrom": 0.0, "contact_atoms": 70, "contact_atoms_over_3.6_angstrom_from_the_semiconductors": 50, "structure_from_the_learned_potential": {"lattice_angstrom": [[0.0, 5.38, 0.0], [-13.977, -2.69, 0.0], [1.259, 1.886, 38.999]], "species": ["Zr", "Zr", "Zr", "Zr", "Zr", "Ga", "Ga", "Ga", "Ga", "Ga", "Ga", "Ga", "Ga", "Ga", "Ga", "Zr", "Zr", "Zr", "Zr", "Zr", "N", "N", "N", "N", "N", "N", "N", "N", "N", "Al", "Al", "Al", "Al", "Al", "Al", "Al", "Al", "Al", "N", "N", "N", "N", "N", "N", "N", "N", "N", "Al", "Al", "Al", "Al", "Al", "Al", "Al", "Al", "Al", "N", "N", "N", "N", "N", "N", "N", "N", "N", "Al", "Al", "Al", "Al", "Al", "Al", "Al", "Al", "Al", "N", "N", "N", "N", "N", "N", "N", "N", "N", "Al", "Al", "Al", "Al", "Al", "Al", "Al", "Al", "Al", "N", "N", "N", "N", "N", "N", "N", "N", "N", "Al", "Al", "Al", "Al", "Al", "Al", "Al", "Al", "Al", "N", "N", "N", "N", "N", "N", "N", "N", "N", "Al", "Al", "Al", "Al", "Al", "Al", "Al", "Al", "Al", "N", "N", "N", "N", "N", "N", "N", "N", "N", "Al", "Al", "Al", "Al", "Al", "Al", "Al", "Al", "Al", "N", "N", "N", "N", "N", "N", "N", "N", "N", "Al", "Al", "Al", "Al", "Al", "Al", "Al", "Al", "Al", "N", "N", "N", "N", "N", "N", "N", "N", "N", "Al", "Al", "Al", "Al", "Al", "Al", "Al", "Al", "Al", "Ga", "Ga", "Ga", "Ga", "Ga", "Zr", "Zr", "Zr", "Zr", "Zr", "Ga", "Ga", "Ga", "Ga", "Ga", "Ga", "Ga", "Ga", "Ga", "Ga", "Zr", "Zr", "Zr", "Zr", "Zr", "Ga", "Ga", "Ga", "Ga", "Ga", "Ga", "Ga", "Ga", "Ga", "Ga", "Zr", "Zr", "Zr", "Zr", "Zr", "Ga", "Ga", "Ga", "Ga", "Ga", "Ga", "Ga", "Ga", "Ga", "Ga"], "cartesian_positions_angstrom": [[-2.956, -0.344, -15.267], [-11.346, 2.362, -15.244], [-0.164, 2.342, -15.248], [-8.548, -0.344, -15.229], [-5.768, 2.346, -15.23], [-11.337, -0.327, -14.736], [-2.959, 2.336, -14.716], [-5.743, -0.328, -14.694], [-0.172, 5.046, -14.656], [-8.562, 2.34, -14.58], [-1.551, 3.622, -13.049], [-12.687, -1.644, -13.038], [-4.328, 1.002, -13.023], [-7.06, 3.697, -13.022], [-10.025, 0.956, -12.987], [-4.239, 3.668, -12.24], [-12.831, 1.026, -12.213], [-9.763, -1.747, -12.089], [-7.315, 0.974, -12.091], [-1.542, 0.897, -12.056], [-0.023, 5.339, -10.367], [-3.076, -0.039, -10.373], [-9.284, -0.112, -10.353], [-7.802, 2.579, -10.355], [-1.548, 2.516, -10.321], [-10.845, 2.764, -10.284], [-6.246, 0.083, -10.27], [-4.658, 2.808, -10.258], [-12.433, 0.121, -10.233], [-1.552, 4.353, -9.731], [-7.738, -0.972, -9.691], [-9.345, 1.713, -9.691], [-3.147, 1.772, -9.68], [-13.933, -0.918, -9.669], [-10.905, -0.827, -9.627], [-6.183, 1.864, -9.622], [-4.678, -0.785, -9.606], [-12.406, 1.901, -9.587], [-1.552, 4.454, -7.822], [-7.759, -0.918, -7.795], [-9.325, 1.771, -7.797], [-3.12, 1.782, -7.792], [-13.965, -0.91, -7.783], [-10.874, -0.882, -7.762], [-6.209, 1.812, -7.759], [-4.66, -0.871, -7.752], [-12.421, 1.82, -7.739], [-1.554, 2.673, -7.187], [-3.088, -0.006, -7.171], [-9.308, -0.01, -7.167], [-7.776, 2.682, -7.167], [-0.019, 5.373, -7.165], [-6.224, 0.008, -7.162], [-4.653, 2.701, -7.159], [-12.429, 0.008, -7.157], [-10.857, 2.698, -7.156], [-12.426, -0.0, -5.274], [-9.314, -0.001, -5.28], [-10.866, 2.691, -5.273], [-6.216, 0.0, -5.277], [-7.769, 2.688, -5.28], [-3.099, -0.002, -5.283], [-4.656, 2.691, -5.276], [-0.008, -0.003, -5.278], [-1.554, 2.686, -5.293], [-0.004, 1.791, -4.675], [-10.87, -0.895, -4.672], [-12.426, 1.795, -4.675], [-7.766, -0.899, -4.671], [-9.317, 1.791, -4.67], [-4.658, 4.485, -4.676], [-6.213, 1.794, -4.674], [-1.554, 4.477, -4.672], [-3.104, 1.791, -4.675], [0.0, 1.793, -2.781], [-10.871, -0.897, -2.781], [-12.424, 1.793, -2.781], [-7.765, -0.897, -2.781], [-9.318, 1.793, -2.781], [-4.659, 4.483, -2.781], [-6.212, 1.793, -2.781], [-1.553, 4.483, -2.781], [-3.106, 1.793, -2.781], [-12.424, 0.0, -2.193], [-9.318, 0.0, -2.193], [-10.871, 2.69, -2.193], [-6.212, 0.0, -2.193], [-7.765, 2.69, -2.193], [-3.106, 0.0, -2.193], [-4.659, 2.69, -2.193], [0.0, 0.0, -2.193], [-1.553, 2.69, -2.193], [-12.424, 0.0, -0.294], [-9.318, 0.0, -0.294], [-10.871, 2.69, -0.294], [-6.212, 0.0, -0.294], [-7.765, 2.69, -0.294], [-3.106, 0.0, -0.294], [-4.659, 2.69, -0.294], [0.0, 0.0, -0.294], [-1.553, 2.69, -0.294], [0.0, 1.793, 0.294], [-10.871, -0.897, 0.294], [-12.424, 1.793, 0.294], [-7.765, -0.897, 0.294], [-9.318, 1.793, 0.294], [-4.659, 4.483, 0.294], [-6.212, 1.793, 0.294], [-1.553, 4.483, 0.294], [-3.106, 1.793, 0.294], [0.0, 1.793, 2.193], [-10.871, -0.897, 2.193], [-12.424, 1.793, 2.193], [-7.765, -0.897, 2.193], [-9.318, 1.793, 2.193], [-4.659, 4.483, 2.193], [-6.212, 1.793, 2.193], [-1.553, 4.483, 2.193], [-3.106, 1.793, 2.193], [-12.424, 0.0, 2.781], [-9.318, 0.0, 2.781], [-10.871, 2.69, 2.781], [-6.212, 0.0, 2.781], [-7.765, 2.69, 2.781], [-3.106, 0.0, 2.781], [-4.659, 2.69, 2.781], [0.0, 0.0, 2.781], [-1.553, 2.69, 2.781], [-12.413, -0.002, 4.699], [-9.322, 0.004, 4.693], [-10.866, 2.693, 4.693], [-6.212, -0.003, 4.695], [-7.775, 2.688, 4.699], [-3.106, 0.004, 4.684], [-4.655, 2.69, 4.692], [0.0, -0.002, 4.695], [-1.556, 2.69, 4.692], [0.001, 1.797, 5.248], [-10.859, -0.902, 5.276], [-12.415, 1.796, 5.254], [-7.774, -0.894, 5.255], [-9.328, 1.788, 5.277], [-4.651, 4.485, 5.252], [-6.214, 1.797, 5.248], [-1.562, 4.485, 5.252], [-3.106, 1.789, 5.264], [-13.974, -0.886, 7.158], [-6.214, 1.804, 7.159], [-12.411, 1.8, 7.168], [-7.776, -0.89, 7.17], [-4.64, -0.891, 7.168], [-1.572, 4.488, 7.169], [-3.104, 1.783, 7.198], [-10.845, -0.909, 7.218], [-9.342, 1.78, 7.218], [-0.004, -0.001, 7.683], [-6.207, -0.001, 7.684], [-12.411, 0.004, 7.708], [-7.776, 2.693, 7.709], [-4.661, 2.699, 7.717], [-1.549, 2.699, 7.72], [-3.106, -0.002, 7.767], [-10.886, 2.686, 7.792], [-9.302, -0.004, 7.794], [-0.016, 5.37, 9.572], [-6.199, -0.009, 9.575], [-12.406, -0.007, 9.606], [-7.784, 2.683, 9.609], [-4.666, 2.702, 9.643], [-1.545, 2.701, 9.65], [-10.916, 2.685, 9.814], [-3.107, 0.005, 9.801], [-9.274, -0.006, 9.821], [-6.232, 1.777, 10.152], [-13.955, -0.916, 10.154], [-3.107, 1.846, 10.244], [-12.52, 1.741, 10.272], [-7.671, -0.949, 10.278], [-1.515, 4.472, 10.28], [-4.7, 4.47, 10.282], [-9.305, 1.826, 10.314], [-10.889, -0.864, 10.316], [-5.962, 0.317, 12.37], [-0.257, 0.31, 12.374], [-11.546, 0.159, 12.738], [-8.659, 2.851, 12.738], [-3.118, 2.822, 12.806], [-3.11, 0.146, 12.783], [-8.759, 0.158, 12.846], [-11.44, 2.846, 12.846], [-0.352, 2.985, 12.916], [-5.882, 2.99, 12.921], [-1.706, 1.513, 14.845], [-7.319, 1.563, 14.845], [-4.512, 1.523, 14.852], [-12.876, -1.123, 14.849], [-10.082, -1.186, 14.886], [-10.117, 1.504, 14.894], [-12.919, 1.607, 14.889], [-4.498, 4.267, 14.901], [-1.729, 4.256, 14.912], [-7.281, -1.087, 14.905], [-11.497, 2.888, 16.888], [-8.704, 0.198, 16.888], [-3.114, 0.212, 16.902], [-0.31, 2.874, 16.866], [-5.905, 2.875, 16.869], [-11.502, 0.198, 17.464], [-8.695, 2.887, 17.463], [-3.11, 2.898, 17.442], [-0.314, 0.186, 17.474], [-5.912, 0.187, 17.478], [-10.095, 1.541, 19.226], [-7.304, -1.152, 19.229], [-1.712, 4.226, 19.222], [-12.895, -1.149, 19.223], [-4.508, 1.546, 19.22], [-12.889, 1.54, 19.754], [-10.095, -1.149, 19.751], [-4.508, 4.232, 19.751], [-1.714, 1.54, 19.751], [-7.3, 1.541, 19.76], [-0.31, 2.89, 21.752], [-11.485, 2.891, 21.765], [-5.903, 2.891, 21.766], [-3.112, 0.201, 21.763], [-8.695, 0.208, 21.765], [-11.486, 0.2, 21.749], [-8.68, 2.906, 21.761], [-3.106, 2.896, 21.75], [-0.297, 0.204, 21.748], [-5.897, 0.2, 21.764]]}, "structure_relaxed_in_r2scan": {"lattice_angstrom": [[0.0, 5.38, 0.0], [-13.977, -2.69, 0.0], [1.251, 1.927, 38.915]], "species": ["Zr", "Zr", "Zr", "Zr", "Zr", "Ga", "Ga", "Ga", "Ga", "Ga", "Ga", "Ga", "Ga", "Ga", "Ga", "Zr", "Zr", "Zr", "Zr", "Zr", "N", "N", "N", "N", "N", "N", "N", "N", "N", "Al", "Al", "Al", "Al", "Al", "Al", "Al", "Al", "Al", "N", "N", "N", "N", "N", "N", "N", "N", "N", "Al", "Al", "Al", "Al", "Al", "Al", "Al", "Al", "Al", "N", "N", "N", "N", "N", "N", "N", "N", "N", "Al", "Al", "Al", "Al", "Al", "Al", "Al", "Al", "Al", "N", "N", "N", "N", "N", "N", "N", "N", "N", "Al", "Al", "Al", "Al", "Al", "Al", "Al", "Al", "Al", "N", "N", "N", "N", "N", "N", "N", "N", "N", "Al", "Al", "Al", "Al", "Al", "Al", "Al", "Al", "Al", "N", "N", "N", "N", "N", "N", "N", "N", "N", "Al", "Al", "Al", "Al", "Al", "Al", "Al", "Al", "Al", "N", "N", "N", "N", "N", "N", "N", "N", "N", "Al", "Al", "Al", "Al", "Al", "Al", "Al", "Al", "Al", "N", "N", "N", "N", "N", "N", "N", "N", "N", "Al", "Al", "Al", "Al", "Al", "Al", "Al", "Al", "Al", "N", "N", "N", "N", "N", "N", "N", "N", "N", "Al", "Al", "Al", "Al", "Al", "Al", "Al", "Al", "Al", "Ga", "Ga", "Ga", "Ga", "Ga", "Zr", "Zr", "Zr", "Zr", "Zr", "Ga", "Ga", "Ga", "Ga", "Ga", "Ga", "Ga", "Ga", "Ga", "Ga", "Zr", "Zr", "Zr", "Zr", "Zr", "Ga", "Ga", "Ga", "Ga", "Ga", "Ga", "Ga", "Ga", "Ga", "Ga", "Zr", "Zr", "Zr", "Zr", "Zr", "Ga", "Ga", "Ga", "Ga", "Ga", "Ga", "Ga", "Ga", "Ga", "Ga"], "cartesian_positions_angstrom": [[-2.958, -0.345, -15.196], [-11.346, 2.35, -15.187], [-0.164, 2.34, -15.184], [-8.546, -0.341, -15.176], [-5.767, 2.327, -15.176], [-11.345, -0.346, -14.752], [-2.964, 2.332, -14.718], [-5.751, -0.35, -14.679], [-0.163, 5.044, -14.655], [-8.558, 2.343, -14.619], [-1.557, 3.641, -13.055], [-12.676, -1.668, -13.023], [-4.346, 0.994, -13.029], [-7.074, 3.67, -13.009], [-10.017, 0.955, -13.031], [-4.268, 3.655, -12.249], [-12.813, 0.999, -12.221], [-9.785, -1.735, -12.112], [-7.315, 0.95, -12.11], [-1.557, 0.921, -12.08], [-0.024, 5.35, -10.313], [-3.075, -0.032, -10.332], [-9.282, -0.104, -10.322], [-7.796, 2.588, -10.299], [-1.544, 2.538, -10.263], [-10.851, 2.756, -10.262], [-6.243, 0.078, -10.225], [-4.66, 2.804, -10.228], [-12.439, 0.116, -10.192], [-1.551, 4.368, -9.726], [-7.74, -0.97, -9.694], [-9.343, 1.717, -9.701], [-3.146, 1.779, -9.682], [-13.939, -0.915, -9.657], [-10.908, -0.831, -9.635], [-6.186, 1.858, -9.618], [-4.676, -0.788, -9.604], [-12.415, 1.897, -9.586], [-1.552, 4.46, -7.79], [-7.761, -0.917, -7.772], [-9.327, 1.772, -7.778], [-3.121, 1.783, -7.768], [-13.963, -0.909, -7.751], [-10.873, -0.884, -7.745], [-6.207, 1.813, -7.732], [-4.659, -0.872, -7.73], [-12.422, 1.822, -7.717], [-1.555, 2.675, -7.193], [-3.09, -0.003, -7.173], [-9.308, -0.009, -7.175], [-7.777, 2.682, -7.174], [-0.018, 5.375, -7.164], [-6.224, 0.008, -7.17], [-4.653, 2.702, -7.162], [-12.427, 0.01, -7.163], [-10.856, 2.698, -7.163], [-12.424, 0.001, -5.264], [-9.314, -0.001, -5.272], [-10.865, 2.693, -5.264], [-6.216, 0.002, -5.267], [-7.771, 2.688, -5.27], [-3.101, -0.001, -5.27], [-4.655, 2.692, -5.264], [-0.006, -0.003, -5.264], [-1.555, 2.688, -5.281], [-0.003, 1.793, -4.685], [-10.869, -0.894, -4.681], [-12.424, 1.796, -4.684], [-7.765, -0.899, -4.681], [-9.317, 1.791, -4.679], [-4.658, 4.486, -4.684], [-6.213, 1.796, -4.685], [-1.554, 4.478, -4.681], [-3.103, 1.792, -4.683], [0.0, 1.793, -2.781], [-10.871, -0.897, -2.781], [-12.424, 1.793, -2.781], [-7.765, -0.897, -2.781], [-9.318, 1.793, -2.781], [-4.659, 4.483, -2.781], [-6.212, 1.793, -2.781], [-1.553, 4.483, -2.781], [-3.106, 1.793, -2.781], [-12.424, 0.0, -2.193], [-9.318, 0.0, -2.193], [-10.871, 2.69, -2.193], [-6.212, 0.0, -2.193], [-7.765, 2.69, -2.193], [-3.106, 0.0, -2.193], [-4.659, 2.69, -2.193], [0.0, 0.0, -2.193], [-1.553, 2.69, -2.193], [-12.424, 0.0, -0.294], [-9.318, 0.0, -0.294], [-10.871, 2.69, -0.294], [-6.212, 0.0, -0.294], [-7.765, 2.69, -0.294], [-3.106, 0.0, -0.294], [-4.659, 2.69, -0.294], [0.0, 0.0, -0.294], [-1.553, 2.69, -0.294], [0.0, 1.793, 0.294], [-10.871, -0.897, 0.294], [-12.424, 1.793, 0.294], [-7.765, -0.897, 0.294], [-9.318, 1.793, 0.294], [-4.659, 4.483, 0.294], [-6.212, 1.793, 0.294], [-1.553, 4.483, 0.294], [-3.106, 1.793, 0.294], [0.0, 1.793, 2.193], [-10.871, -0.897, 2.193], [-12.424, 1.793, 2.193], [-7.765, -0.897, 2.193], [-9.318, 1.793, 2.193], [-4.659, 4.483, 2.193], [-6.212, 1.793, 2.193], [-1.553, 4.483, 2.193], [-3.106, 1.793, 2.193], [-12.424, 0.0, 2.781], [-9.318, 0.0, 2.781], [-10.871, 2.69, 2.781], [-6.212, 0.0, 2.781], [-7.765, 2.69, 2.781], [-3.106, 0.0, 2.781], [-4.659, 2.69, 2.781], [0.0, 0.0, 2.781], [-1.553, 2.69, 2.781], [-12.412, -0.003, 4.687], [-9.32, 0.002, 4.686], [-10.868, 2.692, 4.686], [-6.212, -0.004, 4.681], [-7.776, 2.687, 4.688], [-3.106, -0.001, 4.67], [-4.657, 2.688, 4.681], [0.0, -0.004, 4.681], [-1.555, 2.689, 4.681], [0.003, 1.794, 5.257], [-10.86, -0.903, 5.291], [-12.418, 1.794, 5.27], [-7.771, -0.895, 5.27], [-9.329, 1.787, 5.29], [-4.652, 4.484, 5.266], [-6.215, 1.794, 5.258], [-1.561, 4.485, 5.265], [-3.106, 1.783, 5.269], [-13.971, -0.892, 7.148], [-6.216, 1.798, 7.148], [-12.418, 1.796, 7.17], [-7.77, -0.893, 7.169], [-4.643, -0.894, 7.166], [-1.569, 4.487, 7.165], [-3.106, 1.77, 7.174], [-10.847, -0.911, 7.213], [-9.341, 1.779, 7.212], [-0.007, 0.001, 7.725], [-6.204, 0.001, 7.727], [-12.417, -0.002, 7.74], [-7.77, 2.688, 7.737], [-4.659, 2.688, 7.73], [-1.553, 2.689, 7.727], [-3.106, -0.009, 7.805], [-10.891, 2.681, 7.82], [-9.297, -0.009, 7.82], [-0.019, 5.379, 9.596], [-6.192, -0.0, 9.597], [-12.408, -0.015, 9.619], [-7.781, 2.676, 9.614], [-4.655, 2.684, 9.614], [-1.558, 2.686, 9.608], [-10.919, 2.677, 9.796], [-3.106, -0.015, 9.802], [-9.268, -0.012, 9.798], [-6.218, 1.785, 10.234], [-13.976, -0.905, 10.231], [-3.104, 1.836, 10.25], [-12.537, 1.731, 10.315], [-7.649, -0.96, 10.313], [-1.502, 4.443, 10.31], [-4.711, 4.442, 10.315], [-9.306, 1.824, 10.316], [-10.88, -0.868, 10.32], [-5.94, 0.331, 12.561], [-0.274, 0.336, 12.556], [-11.526, 0.189, 12.763], [-8.661, 2.876, 12.756], [-3.104, 2.859, 12.764], [-3.109, 0.168, 12.831], [-8.756, 0.175, 12.895], [-11.436, 2.868, 12.904], [-0.31, 3.021, 12.965], [-5.894, 3.02, 12.967], [-1.717, 1.57, 14.9], [-7.313, 1.581, 14.909], [-4.494, 1.572, 14.907], [-12.876, -1.108, 14.914], [-10.09, -1.132, 14.952], [-10.099, 1.556, 14.954], [-12.889, 1.611, 14.956], [-4.491, 4.298, 14.954], [-1.724, 4.295, 14.955], [-7.302, -1.077, 14.959], [-11.5, 2.925, 16.937], [-8.693, 0.239, 16.93], [-3.11, 0.248, 16.935], [-0.309, 2.913, 16.902], [-5.907, 2.918, 16.909], [-11.496, 0.236, 17.499], [-8.699, 2.924, 17.502], [-3.109, 2.934, 17.477], [-0.314, 0.224, 17.5], [-5.903, 0.23, 17.504], [-10.094, 1.573, 19.25], [-7.302, -1.113, 19.244], [-1.712, 4.263, 19.243], [-12.899, -1.114, 19.236], [-4.506, 1.578, 19.235], [-12.893, 1.575, 19.744], [-10.1, -1.116, 19.736], [-4.511, 4.267, 19.738], [-1.71, 1.574, 19.735], [-7.297, 1.578, 19.745], [-0.315, 2.923, 21.74], [-11.482, 2.912, 21.741], [-5.897, 2.913, 21.742], [-3.111, 0.229, 21.742], [-8.702, 0.242, 21.745], [-11.504, 0.22, 21.718], [-8.686, 2.936, 21.723], [-3.114, 2.917, 21.712], [-0.306, 0.237, 21.721], [-5.907, 0.223, 21.733]]}}], "notes_on_the_results": {"notes": ["the search could add or remove atoms at the chemical potentials given, as if from a reservoir, and the interface energy includes what that gained; had the two crystals been their only source, with pure elements left over, the same cells would give 2.33 J/m², or less if those elements reacted in turn"]}, "run_times": ["structure search with the learned potential PET-MAD, 2 runs (168 to 232 atoms): 608 to 1,115 s each on 16 vCPUs (AMD EPYC, Intel Xeon).", "r²SCAN relaxation in our DFT code, 2 runs (168 to 232 atoms): 278 to 638 s each on 16 vCPUs (AMD EPYC).", "r²SCAN single point in our DFT code (168 atoms): 399 s on 16 vCPUs (AMD EPYC).", "r²SCAN single point in our DFT code (232 atoms): 248 s on 16 vCPUs (Intel Xeon)."]}